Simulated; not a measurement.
{"material": "amorphous Si₉₀Sr₁₀ oxide", "nominal_atomic_percent": {"O": 65.52, "Si": 31.03, "Sr": 3.45}, "how_its_cells_were_made": "The learned potential PET-MAD-S 1.6 cooled 6 melts of about 100 atoms (starting temperature 4200 to 4500 K) at 91 to 99 K/ps, with its pressure corrected to DFT's, to 45% of their starting temperature, and then to 300 K in a few ps. VASP, in r²SCAN+rVV10 without spin, then relaxed each glass's atoms and volume at 0 K. Springs kept the hot anions from pairing. So fast a quench leaves more disorder than a real glass has, and the composition may really crystallise or unmix.", "cells": 6, "density": {"method": "The volume that VASP's r²SCAN+rVV10 gave after the learned potential's quench.", "known_error": "It was 4% from the measured density (root mean square) in 45 oxide glasses and dense films.", "g_per_cm3": 2.45}, "thermal_conductivity": {"method": "Calculated by the harmonic theory of Allen and Feldman, in r²SCAN+rVV10 without spin, by our plane-wave PAW DFT code. That relaxed each cell's atoms again at its volume, to 0.003 eV/Å, and found its force constants by perturbation theory, at 500 eV and Γ. They were interpolated to 4×4×4 wavevectors, with the long-ranged forces of the Born charges. A mode's diffusivity sums its couplings to the others by the heat flux, and we gave that sum's delta function a Gaussian's standard deviation of 1.4 to 1.5 meV, which is four spacings of the lower half of the modes. The modes have Bose–Einstein statistics, and the structure is frozen at every temperature. Anharmonicity, the long free paths of sound waves, any electrons' heat and a film's interfaces are left out.", "known_error": "It usually reads low, and it failed its check on films. For about 55 bulk oxide glasses at room temperature, it gave a median 0.8 of the measured value, and 0.65 to 1.1 for eight in ten. About a quarter of those were measured as diffusivities, which we multiplied by our own heat capacities. For 19 oxide and nitride films the median was 0.8 too, but that range was 0.5 to 1.6, and it predicted the changes between one laboratory's films no better than assuming none. In–Zn and In–Ga–Zn oxides read 0.45 to 0.75, and no oxide of Hf or Zr could be checked. Other temperatures are nearly unchecked, and the cold values can be much lower still, as Si₃N₄'s was at 100 K.", "numerical_tests": "In tests on three to fourteen oxide cells each, other k-points, a higher cutoff or HSE06 moved the value at 300 K by under 2%. Twice the atoms moved Al₂O₃'s by 2%, and SiO₂'s by −1 ± 8%. VASP's force constants, with our own sum, agreed within 3% in two cells.", "at_300_k_w_per_m_k": 0.822, "its_standard_error_over_the_cells": 0.02, "by_cell_at_300_k_w_per_m_k": {"1": 0.896, "2": 0.843, "3": 0.857, "4": 0.755, "5": 0.834, "6": 0.748}, "thermal_diffusivity_at_300_k_mm2_per_s": 0.493, "by_temperature_w_per_m_k": {"100 K": 0.418, "150 K": 0.573, "200 K": 0.682, "250 K": 0.762, "300 K": 0.822, "400 K": 0.907, "500 K": 0.96, "600 K": 0.996}}, "minimum_thermal_conductivity": {"method": "Cahill and Pohl's formula, for comparison, with the speeds of sound from Voigt's averages of VASP's r²SCAN+rVV10 elastic constants. For those a learned potential proposed how the ions follow a strain.", "known_error": "For about 75 oxides and nitrides, the value at 300 K was a median 1.0 times the measured one, and 0.7 to 1.6 for eight in ten. Such cells' Young's moduli average about a fifth under the measured ones, so the speeds are probably a tenth low.", "longitudinal_and_transverse_speeds_km_per_s": [5.53, 3.26], "at_300_k_w_per_m_k": 0.97, "at_high_temperature_w_per_m_k": 1.1}, "thermodynamics": {"method": "Our harmonic sums over the same r²SCAN+rVV10 modes of our DFT code, at constant volume.", "known_error": "They weren't checked against measurements. They leave out anharmonicity, expansion, the glass transition and the configurational entropy.", "heat_capacity_j_per_g_k": {"100 K": 0.258, "150 K": 0.393, "200 K": 0.507, "250 K": 0.601, "300 K": 0.681, "400 K": 0.803, "500 K": 0.886, "600 K": 0.943}, "vibrational_entropy_at_300_k_j_per_k_and_mole_of_atoms": 15.2, "zero_point_energy_mev_per_atom": 101.0}, "vibrations": {"method": "Our sums over the same harmonic r²SCAN+rVV10 modes and Allen–Feldman diffusivities of our DFT code, with the cells pooled. A participation ratio is 1 where all atoms share a mode's energy equally.", "known_error": "They weren't checked against measurements. In four cells of various glasses, VASP's wavenumbers agreed within about 5 cm⁻¹ (root mean square). So small a cell describes the lowest band poorly, and overstates a localised mode's participation ratio.", "columns": ["per cent of the modes", "their mean diffusivity in mm²/s", "per cent of the conductivity at 300 K", "their mean participation ratio at Γ", "per cent of the infrared intensity at Γ, by the Born charges of every cell"], "by_wavenumber_per_cm": {"0 to 100": [7.5, 0.819, 20.3, 0.3, 0.3], "100 to 200": [12.2, 0.694, 27.1, 0.43, 0.8], "200 to 300": [11.7, 0.535, 18.6, 0.47, 1.1], "300 to 400": [13.2, 0.418, 14.6, 0.48, 4.2], "400 to 500": [12.0, 0.331, 9.3, 0.46, 11.1], "500 to 600": [4.7, 0.256, 2.4, 0.4, 2.1], "600 to 700": [4.7, 0.326, 2.4, 0.35, 2.3], "700 to 800": [6.4, 0.297, 2.4, 0.3, 4.3], "800 to 900": [5.9, 0.156, 1.0, 0.23, 5.5], "900 to 1000": [3.7, 0.063, 0.2, 0.09, 15.1], "1000 to 1100": [8.8, 0.188, 0.9, 0.21, 37.2], "1100 to 1200": [7.1, 0.261, 0.8, 0.22, 13.1], "1200 to 1300": [2.0, 0.226, 0.1, 0.08, 2.9]}}, "dielectric_response": {"method": "Perturbation theory in r²SCAN+rVV10 by our DFT code, on a shifted 2×2×2 mesh, with the ions' part from the harmonic modes at Γ. One soft mode can dominate that part in a cell, so these are medians over every cell.", "known_error": "These weren't themselves checked against measurements. In 356 oxide cells both constants were a median 2% above those of a method in VASP, whose static constant erred by about 25% against measured oxides. That one was 1.6 to 1.8 times too high for five of nine films with much La or Zr, and only 0.4 to 0.6 of the four highest measured constants, those of Nb₂O₅, SrTa₂O₆, LaLuO₃ and a bismuth borate.", "electronic_dielectric_constant": 2.22, "static_dielectric_constant": 4.71, "mean_born_charges_e": {"O": -1.63, "Si": 3.18, "Sr": 2.38}}, "run_times": ["r²SCAN+rVV10 relaxation, perturbation theory with a field and Allen–Feldman sums in our DFT code, 6 runs (99 to 101 atoms): 348 to 514 s each on 16 vCPUs (AMD EPYC)."]}